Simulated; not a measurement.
{"formula": "Ag2Al2TeSe3", "space_group": "C2", "property": "refractive index and optical absorption", "method": {"name": "r²SCAN+rVV10 by independent particles, moved to HSE06's gap, without excitons, local fields, phonons or spin–orbit coupling", "program": "dft", "known_error": "In our tests on 54 crystals with direct gaps over 1.2 eV, it missed the refractive index measured below the gap by 3% on average, while Abbe numbers were about a quarter too high, and absorption near the edge was often only half the measured."}, "notes": ["If p, d or f levels of Te form a band edge, spin–orbit coupling mixes them, which can shrink the spread between polarisations.", "The onsets share the error of HSE06's gap. In our tests on 80 compounds of Cu or Ag, HSE06 missed the measured gap by 0.35 eV on average, and was usually too narrow.", "The remaining notes are on the crystal's structure and ground state.", "r²SCAN+rVV10 puts Cu's and Ag's filled d levels too high, so such a compound's gap is typically 0.6 to 1.1 eV too narrow, and can close."], "caution": "Some of these results are doubtful; see the notes after them.", "values": {"refractive_index_at_long_wavelengths": 2.52, "electronic_permittivity": 6.35, "refractive_index_at_589_nm": 2.73, "refractive_index_at_589_nm_by_polarisation": {"at 6° from a": 2.7, "along b": 2.73, "nearly perpendicular to the ab plane": 2.76}, "birefringence_at_long_wavelengths": 0.067, "birefringence_at_589_nm": 0.064, "abbe_number": null, "onset_of_direct_absorption_at_1_per_μm_eV": 2.37, "onset_above_band_gap_eV": 0.17, "onset_of_direct_absorption_at_10_per_μm_eV": 3.52, "direct_absorption_at_589_nm_per_μm": 0, "efficiency_of_an_ideal_solar_cell_0.5_μm_thick_by_direct_absorption_percent": 14.8}, "structure": {"cell": {"a": 12.585, "b": 6.009, "c": 6.137, "beta": 117.71}, "sites": [["Ag", "4c", 0.1334, 0, 0.872], ["Al", "4c", 0.1289, 0.5242, 0.3889], ["Te", "2a", 0, 0.2872, 0], ["Se", "2b", 0, 0.7358, 0.5], ["Se", "4c", 0.2499, 0.2696, 0.711]], "relaxed_in": "r²SCAN+rVV10", "starting_structure": "a calculated one from the Open Quantum Materials Database"}, "ground_state": {"method": "r²SCAN+rVV10", "program": "dft", "energy_above_hull_meV_per_atom": 29, "magnetic_order": "none"}, "notes_on_the_results": {"notes": ["Every transition is moved up by 0.51 eV, which makes the least direct gap 2.20 eV, as in HSE06. That is also its band gap.", "The transition across r²SCAN+rVV10's least direct gap, at Γ, is allowed: its Kane energy 2|p|²/m is 2.7 eV, as a mean over polarisations.", "Some polarisation reaches 1 per μm at 2.22 eV, and at 2.55 eV all of them do, a spread of 0.32 eV.", "Up to 9 eV, the mean ε₂, smoothed, has a peak of 9.1 at 4.9 eV.", "The mean index rises by 0.1985 from 656 to 486 nm, for an Abbe number of 8.7, which doesn't count, since the crystal absorbs at or near those wavelengths.", "Sunlight (AM1.5G) offers 10.7 mA/cm² above the band gap of 2.20 eV, of which a film 500 nm thick on a mirror, with no reflection at its front, absorbs 8.5. With only the radiative loss of a perfect absorber with that gap, a film's efficiency would be 14.8%.", "Spin–orbit coupling, which is left out, narrows the least direct gap by 0.09 eV, and may move the onsets by as much."]}, "run_times": {"this_property": ["HSE06 single point with band energies (8 atoms, 50 k-points, bands at 3 k-points): 62 s on 16 vCPUs (AMD EPYC).", "r²SCAN+rVV10 single point with independent-particle optics, 2 runs (8 atoms, 96 k-points): 39 s (1 k-point for the optics, 15 empty bands) and 5.7 min (38 empty bands) on 4 vCPUs (AMD EPYC).", "Together these used 42 vCPU-minutes."]}}